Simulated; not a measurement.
{"formula": "LaCoO3", "space_group": "R-3c", "property": "relaxed structure and formation energy", "method": {"name": "r²SCAN+U (U = 2.3 eV on Co)", "program": "dft", "known_error": "On oxides and halides with a U in our tests, it missed measured formation enthalpies by 0.03 eV per atom and volumes by 1% on average. Its competing phases and elements may have used any of our builds. Put on one zero, their energies agreed within 0.13 meV per atom in nine of ten, but about one magnetic run in fifty ended in another state."}, "notes": ["A learned potential took the relaxation's first steps, and DFT finished it. No distortion of lower symmetry was looked for, except any that an order of spins or orbitals brings, so the crystal may be unstable against one.", "The hull is built from a list of measured and predicted phases of these elements, in the same method. Most of those were relaxed by a learned potential and then loosely by DFT, which in a few left the potential's cell as it was.", "The energies of the metals with a U, and of O₂, F₂ and Cl₂, each have a shift that is fitted to measured formation enthalpies.", "The formation energy is relative to double hcp La, Co's fitted energy and O₂'s fitted energy.", "In a compound of low-spin Fe, Co or Ni without moments, the gap in r²SCAN+U can be too wide as well as too narrow."], "caution": "Some of these results are doubtful; see the notes after them.", "structure": {"cell": {"a": 5.436, "c": 13.083}, "sites": [["La", "6a", 0, 0, 0.25], ["Co", "6b", 0, 0, 0], ["O", "18e", 0.4491, 0, 0.25]], "relaxed_in": "r²SCAN+U (U = 2.3 eV on Co)", "before_relaxation": {"source": "a calculated one from the Materials Project", "space_group": "R-3c", "cell": {"a": 5.436, "c": 13.027}, "sites": [["La", "6a", 0, 0, 0.25], ["Co", "6b", 0, 0, 0], ["O", "18e", 0.4457, 0, 0.25]]}}, "values": {"formation_energy_eV_per_atom": -2.546, "energy_above_hull_meV_per_atom": 0, "band_gap_eV": 1.65, "gap_is_direct": false, "least_direct_gap_eV": 1.74, "density_g_per_cm3": 7.31, "volume_Å3_per_atom": 11.16, "magnetic_order": "none", "list_of_orders": [{"order": "weak moments", "energy_meV_per_magnetic_atom": 0}, {"order": "no moments", "energy_meV_per_magnetic_atom": 91}], "dimensions_of_bonding": 3, "is_polar": false, "nearest_neighbours_Å": {"Co–O": 1.93, "La–O": 2.44}, "neighbours": {"La": "12 O (3 at 2.44, 6 at 2.70 and 3 at 3.00 Å) [distorted LaO₁₂ cuboctahedron]", "Co": "6 O at 1.93 Å [CoO₆ octahedron]", "O": "2 Co at 1.93 Å (164° apart) and 4 La (1 at 2.44, 2 at 2.70 and 1 at 3.00 Å)"}, "shortest_distances_of_other_pairs_Å": {"La–Co": 3.27, "La–La": 3.82, "Co–Co": 3.82}, "lowest_mixture_of_other_formulas": [{"formula": "La3CoO6", "space_group": "Cmc2_1", "share_of_atoms": 0.5, "formation_energy_eV_per_atom": -3.15, "structure_is_by_analogy": true}, {"formula": "Co3O4", "space_group": "Fd-3m", "share_of_atoms": 0.35, "formation_energy_eV_per_atom": -1.309, "structure_is_from": "the Materials Project"}, {"formula": "La2O2(O2)", "space_group": "C2/m", "share_of_atoms": 0.15, "formation_energy_eV_per_atom": -3.24, "structure_is_by_analogy": true}], "energy_above_that_mixture_meV_per_atom": -27}, "measured": ["Measured at an unlisted temperature, in space group C2/c: a = 9.245 Å, b = 5.432 Å, c = 5.361 Å and β = 124.38° (Haas et al., Journal of Solid State Chemistry 177, 1000, 2004; COD 1533633). The relaxed volume is 0.5% larger. The relaxed crystal is more symmetric than the measured one: its cell's shape differs by strains of up to 0.1%, and its atoms are displaced by up to 0.06 Å.", "The measured enthalpy of formation is −2.554 eV per atom, at 298.15 K, by acid solution calorimetry, taken here to be of the form with space group R-3c (Solov’ev et al., Russian Journal of Physical Chemistry A, 2006).", "The measured band gap is 0.3 eV, at an unstated temperature, by optical conductivity, taken here to be of the form with space group R-3c (quoted by Ikeda et al., arXiv:2407.00645, 2024).", "Another published value of the band gap is about 0.6 eV, at an unstated temperature, taken here to be of the form with space group R-3c (quoted by Singh and Pandey, arXiv:1606.01539, 2016).", "Measurements find no magnetic order (with all Co³⁺ ions in the low-spin state; quoted by Nomerovannaya et al., arXiv:cond-mat/0312679, 2003).", "The measured bulk modulus is 150 GPa, lowered by a change of spin state under pressure, by synchrotron x-ray diffraction, on a powder (Vogt et al., Physical Review B, 2003).", "Another published value of the bulk modulus is 135 GPa, at 290 K, by neutron diffraction under pressure (Capone et al., Physica Status Solidi (A) Applications and Materials Science, 2019).", "A measured enthalpy of formation is usually for about 298 K, and from the elements in their standard states. It includes zero-point motion and the heat that the compound and its elements take up from 0 K, which a calculated formation energy leaves out.", "A measured gap includes the effects of vibrations and of spin–orbit coupling, which usually narrow it, and an optical one is lower again by the exciton's binding. Where the gap is indirect, a value that isn't said to be direct or indirect may be the lowest direct gap.", "Measured: band gap 0.3 eV.", "Measured: band gap 0.5 eV (perovskite, low-spin state, t2g to eg gap).", "Measured: band gap 0.8 eV (perovskite, approximate value).", "Measured: density 7280 kg/m³ (298 K, from lattice constants).", "Measured: density 7.3 g/cm³ (perovskite, from unit-cell volume).", "Measured: density 7280 kg/m³ (298 K, theoretical density from lattice constants).", "Measured: formation enthalpy -1232 kJ/mol, or -2.554 eV/atom (powder, 298.15 K, acid solution calorimetry).", "Measured: formation enthalpy -1232 kJ/mol (powder, 298.15 K, acid solution calorimetry).", "Measured on LaCoO3 (Pm-3m): volume 11.15 Å³/atom (diffraction)."], "notes_on_the_results": {"notes": ["Through its 12 O, La shares faces with 6 La and 8 Co, and corners with 12 La. Through its 6 O, Co shares faces with 8 La, and corners with 6 Co (Co–O–Co 164°).", "Another structure of this formula, one from the Materials Project in space group Pnma, lies 4 meV per atom above the crystal, which counts as a tie, and its volume is about 7% larger.", "The relaxed crystal is itself among the listed phases, one from the Materials Project, and the Materials Project or the COD lists a sample in its space group.", "It has no moments but a trace, of 0.08 μB. Its two spins still fill differently shaped orbitals. That is a mixture of low and high spin, which this method can give near a spin crossover, and which may not be real.", "This is the lowest state found from seven collinear starts. The list's distances and energies, per Co, are from rougher runs with fewer k-points, on the structure relaxed from parallel spins. With the two compared states relaxed and with the full k-points, the best other state whose large spins aren't parallel lies 48 meV per Co higher.", "The best other state has relaxed into a structure that differs from its by a strain of up to 2.8% and shifts of up to 0.08 Å. A start with parallel spins that is relaxed from there reaches no clearly lower form.", "Occupations of the d shells' natural orbitals, out of 1 for each spin, with U = 2.3 eV on Co: Co, majority 0.99 × 3, 0.34 × 2 and minority 0.99 × 3, 0.28 × 2.", "A run that starts from free atoms' orbitals, with high parallel spins, ends instead in a metal with moments of 2.0 μB. That lies 16 meV per atom above the lowest state that a search of the orbitals finds, with both on a starting guess that a learned potential had relaxed and DFT hadn't.", "The band gap is indirect, from Γ to the zone-boundary point k = (0, 0.5, 1). The least direct gap lies at the zone-boundary point k = (0, 0.5, 1). Here k is in the reciprocal axes of the conventional cell."]}, "run_times": {"relaxation_and_ground_state": ["The learned potential PET-OMat, first guess at the structure, which DFT may not use (10 atoms): 4 s on 4 vCPUs (AMD EPYC).", "r²SCAN+U single point, 6 runs (10 atoms, spin-polarised): from 8 s to 24 s (both of those: 4×4×4 k-mesh) on 4 vCPUs (AMD EPYC), summing to 80 s.", "r²SCAN+U search for the lowest filling of the orbitals, 3 runs (10 atoms, 3×3×3 k-mesh, spin-polarised, light settings): 14 to 46 s each on 4 vCPUs (AMD EPYC), summing to 93 s.", "r²SCAN+U single point, 13 runs: from 4 s (10 atoms, 4×4×4 k-mesh, light settings) to 18 s (20 atoms, 98 k-points, spin-polarised, light settings) on 4 vCPUs (AMD EPYC), summing to 2.4 min.", "r²SCAN+U single point, 2 runs (20 atoms, 108 k-points, spin-polarised, light settings): 12 to 14 s each on 16 vCPUs (AMD EPYC).", "r²SCAN+U relaxation, 3 runs (10 atoms): from 7 s (108 k-points, 6 steps) to 12 s (4×4×4 k-mesh, spin-polarised, 8 steps) on 4 vCPUs (AMD EPYC), summing to 30 s.", "r²SCAN+U single point, 6 runs (10 atoms, 80 k-points, spin-polarised): 10 to 22 s each on 4 vCPUs (AMD EPYC), summing to 1.7 min.", "r²SCAN+U single point (10 atoms, 9×9×9 k-mesh, spin-polarised): 15 s on 16 vCPUs (AMD EPYC).", "r²SCAN+U relaxation (10 atoms, 7×7×7 k-mesh, spin-polarised, 6 steps): 13 s on 16 vCPUs (AMD EPYC).", "r²SCAN+U single point with band energies (10 atoms, 7×7×7 k-mesh, bands at 66 k-points, spin-polarised): 10 s on 16 vCPUs (AMD EPYC).", "r²SCAN+U single point with band energies (10 atoms, 7×7×7 k-mesh, bands at 8 k-points, spin-polarised): 10 s on 4 vCPUs (AMD EPYC).", "Together these used 48 vCPU-minutes."]}}